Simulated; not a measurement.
{"formula": "Tl2CeP2S7", "space_group": "P2_1/c", "property": "magnetic ground state among collinear orders", "method": {"name": "r²SCAN+rVV10", "program": "dft", "known_error": "On compounds of Ce, Yb and the actinides in our tests, it told rightly whether a magnet has a net moment or is an antiferromagnet in 29 of 41, and gave moments to 30 of 43 that have no magnetic order. Its competing phases and elements may have used any of our builds. Put on one zero, their energies agreed within 0.13 meV per atom in nine of ten, but about one magnetic run in fifty ended in another state."}, "notes": ["The moments are spins alone, and a site's is that within a sphere whose radius is about 0.4 of its atom's shortest bond.", "The values with spin–orbit coupling rest on a further run, with no atom moved and the spins started along c. All the others leave it out. A small change in Ce's spin doesn't show that the coupling matters little.", "r²SCAN leaves the 4f electron of trivalent Ce at the Fermi level, which can make an insulator a metal. A partly filled 4f shell has several states in r²SCAN, and a calculation can end in one that is up to 0.1 eV per atom above the lowest.", "The moment on Ce is the spin alone, without the orbital moment, which opposes the spin and is usually larger."], "caution": "Some of these results are doubtful; see the notes after them.", "structure": {"cell": {"a": 9.219, "b": 6.714, "c": 20.46, "beta": 107.95}, "sites": [["Tl", "4e", 0.1782, 0.0152, 0.3145], ["Tl", "4e", 0.2465, 0.5153, 0.4907], ["Ce", "4e", 0.3373, 0.0277, 0.6514], ["P", "4e", 0.034, 0.0074, 0.453], ["P", "4e", 0.4312, 0.5121, 0.334], ["S", "4e", 0.0494, 0.2445, 0.6005], ["S", "4e", 0.0734, 0.7484, 0.0997], ["S", "4e", 0.2178, 0.0003, 0.7661], ["S", "4e", 0.2622, 0.0229, 0.4885], ["S", "4e", 0.4111, 0.0577, 0.2175], ["S", "4e", 0.4486, 0.7458, 0.3994], ["S", "4e", 0.4758, 0.2376, 0.8935]], "relaxed_in": "r²SCAN+rVV10", "starting_structure": "a measured one from the Crystallography Open Database"}, "values": {"magnetic_order": "ferromagnetic", "kind_of_order_is_decided_in_this_method": false, "net_moment_μB_per_formula_unit": 1.0, "magnetisation_T": 0.039, "site_moments_μB": {"Ce": 0.99}, "with_spin_orbit": {"sizes_of_spin_moments_μB": {"Ce": 0.97}, "net_spin_moment_μB_per_formula_unit": 0.99}, "without_it_on_the_same_k_points": {"sizes_of_spin_moments_μB": {"Ce": 0.98}, "net_spin_moment_μB_per_formula_unit": 1.0}}, "ground_state": {"method": "r²SCAN+rVV10", "program": "dft", "energy_above_hull_meV_per_atom": 0}, "notes_on_the_results": {"notes": ["By their coarse meshes of k-points, the list's energies can be several meV off.", "Learned potentials relaxed some other structures of this formula and put them higher, and DFT didn't calculate them, so one may still be lower.", "The magnetic order is undecided, since the runs disagree on how the lowest states rank. One of them has opposed spins and no net moment, and the values are for another.", "This is the lowest state found from 14 collinear starts. The list's distances and energies, per Ce, are from rougher runs with fewer k-points, on the structure relaxed from parallel spins. With the two compared states relaxed and with the full k-points, the lowest of them no longer lies lower. The list leaves out further states, from −0.1 up.", "Beside the open 4f shell of trivalent Ce, the gap in r²SCAN+rVV10 usually opens at the 4f levels, and one of this size was typically a third of HSE06's in our tests."]}}